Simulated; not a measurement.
{"formula": "Ca2Ti6O11N2", "space_group": "Cm", "property": "Bader charges", "method": {"name": "r²SCAN, with Bader's analysis of the density", "program": "our DFT code", "known_error": "In our tests on over 100 crystals, our DFT code's and VASP's mean charges of an element differed by 0.01 e in the median, and by about 0.3 e at most, in perchlorates, where our DFT code's match a calculation with all the electrons."}, "notes": ["Sites are numbered by element in the order of the structure's list, and are given only where an element's atoms differ by 0.05 e or more.", "A Bader charge is not an oxidation state: in a salt it's usually smaller, and in an alloy it also counts how the atoms share the space.", "Our own script averages the atoms' charges, and gives any maximum of the density on a bond between two like atoms of a non-metal or metalloid to those atoms.", "The remaining notes are on the crystal's structure and ground state.", "The gap in r²SCAN is typically 20 to 30% too narrow, by our tests."], "caution": "The crystal's structure or ground state is in some doubt; see the notes after the results.", "values": {"mean_charges_e": {"Ca": 1.66, "Ti": 2.25, "O": -1.26, "N": -1.52}, "charges_of_unlike_sites_e": {"Ti1": 2.3, "Ti2": 2.29, "Ti3": 2.18, "Ti4": 2.32, "Ti5": 2.29, "Ti6": 2.14, "O1": -1.27, "O2": -1.3, "O3": -1.22, "O4": -1.16, "O5": -1.28, "O6": -1.23, "O7": -1.24, "O8": -1.27, "O9": -1.25, "O10": -1.29, "O11": -1.28, "N1": -1.57, "N2": -1.47}, "mean_basin_volumes_Å3": {"Ca": 13.4, "Ti": 7.1, "O": 14.3, "N": 13.7}}, "structure": {"cell": {"a": 14.661, "b": 3.775, "c": 9.388, "beta": 100.9}, "sites": [["Ca", "2a", 0, 0, 0], ["Ca", "2a", 0.0892, 0, 0.5492], ["Ti", "2a", 0.3126, 0, 0.0706], ["Ti", "2a", 0.3659, 0, 0.4014], ["Ti", "2a", 0.4115, 0, 0.7241], ["Ti", "2a", 0.66, 0, 0.8961], ["Ti", "2a", 0.6923, 0, 0.2547], ["Ti", "2a", 0.7743, 0, 0.5946], ["O", "2a", 0.1782, 0, 0.9318], ["O", "2a", 0.232, 0, 0.2485], ["O", "2a", 0.3848, 0, 0.939], ["O", "2a", 0.4098, 0, 0.2272], ["O", "2a", 0.4727, 0, 0.5437], ["O", "2a", 0.5361, 0, 0.8368], ["O", "2a", 0.5957, 0, 0.1082], ["O", "2a", 0.6475, 0, 0.4215], ["O", "2a", 0.6784, 0, 0.7071], ["O", "2a", 0.7762, 0, 0.0663], ["O", "2a", 0.8329, 0, 0.3979], ["N", "2a", 0.2917, 0, 0.5701], ["N", "2a", 0.8865, 0, 0.7345]], "relaxed_in": "r²SCAN", "starting_structure": "a calculated one from the Alexandria database"}, "ground_state": {"method": "r²SCAN", "program": "our DFT code", "energy_above_hull_meV_per_atom": 69, "magnetic_order": "none"}, "notes_on_the_results": {"notes": ["The remaining notes are on the crystal's structure and ground state.", "Learned potentials relaxed some other structures of this formula and put them higher, and DFT didn't calculate them, so one may still be lower."]}, "run_times": {"this_property": ["Our DFT code, r²SCAN single point with Bader charges (21 atoms, 144 k-points): 17 s on 16 vCPUs (AMD EPYC)."]}}